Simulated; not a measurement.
{"formula": "C16H12N2S2", "space_group": "P2_1/m", "property": "electric field gradients and quadrupole couplings", "method": {"name": "r²SCAN+rVV10", "program": "dft", "known_error": "In our tests on 74 crystals, 83 quadrupole couplings of various elements lay typically 10% from the measured ones, and within 25% four times in five, though small ones can be far off."}, "notes": ["The gradients are for atoms at rest. Vzz is the tensor's principal value of largest size. A coupling is the size of eQVzz/h, for the isotope's tabulated quadrupole moment Q (Stone, IAEA, INDC(NDS)-0833, 2021). A site's number counts its element's sites in the structure's order.", "Our tests had no ²H, and no ¹⁴N in a molecule. Where water or a CH₃, NH₃ or NH₄ group turns, a measured coupling is an average, and can be far smaller."], "caution": "Some of these results are doubtful; see the notes after them.", "structure": {"cell": {"a": 5.174, "b": 18.167, "c": 7.015, "beta": 110.22}, "sites": [["C", "2e", -0.003, 0.25, 0.2292], ["C", "2e", 0.8648, 0.25, 0.372], ["C", "4f", 0.0115, 0.1183, 0.215], ["C", "4f", 0.0721, 0.1856, 0.1485], ["C", "4f", 0.1201, 0.6172, 0.6386], ["C", "4f", 0.1938, 0.6805, 0.5613], ["C", "4f", 0.2059, 0.2113, 0.0085], ["C", "4f", 0.3345, 0.1758, 0.8879], ["C", "4f", 0.4668, 0.5625, 0.2819], ["H", "4f", 0.0597, 0.0666, 0.1577], ["H", "4f", 0.1621, 0.5641, 0.5847], ["H", "4f", 0.2954, 0.6786, 0.4493], ["H", "4f", 0.2617, 0.5865, 0.2193], ["H", "4f", 0.4251, 0.0848, 0.5673], ["H", "4f", 0.4514, 0.5028, 0.2877], ["N", "4f", 0.4558, 0.2133, 0.7781], ["S", "4f", 0.34, 0.0796, 0.8824]], "relaxed_in": "r²SCAN+rVV10", "starting_structure": "a measured one from the Crystallography Open Database"}, "values": {"sites": {"C1": {"Vzz_1e21_V_per_m2": 2.63, "asymmetry": 0.17}, "C2": {"Vzz_1e21_V_per_m2": 3.02, "asymmetry": 0.06}, "C3": {"Vzz_1e21_V_per_m2": 3.06, "asymmetry": 0.05}, "C4": {"Vzz_1e21_V_per_m2": 2.29, "asymmetry": 0.66}, "C5": {"Vzz_1e21_V_per_m2": 2.64, "asymmetry": 0.24}, "C6": {"Vzz_1e21_V_per_m2": 3.46, "asymmetry": 0.15}, "C7": {"Vzz_1e21_V_per_m2": 2.33, "asymmetry": 0.33}, "C8": {"Vzz_1e21_V_per_m2": -1.63, "asymmetry": 0.77}, "C9": {"Vzz_1e21_V_per_m2": 2.8, "asymmetry": 0.07}, "H1": {"Vzz_1e21_V_per_m2": 2.87, "asymmetry": 0.05, "isotope": "2H", "quadrupole_coupling_size_MHz": 0.199, "highest_NQR_line_MHz": 0.152}, "H2": {"Vzz_1e21_V_per_m2": 2.9, "asymmetry": 0.06, "isotope": "2H", "quadrupole_coupling_size_MHz": 0.201, "highest_NQR_line_MHz": 0.154}, "H3": {"Vzz_1e21_V_per_m2": 2.69, "asymmetry": 0.06, "isotope": "2H", "quadrupole_coupling_size_MHz": 0.186, "highest_NQR_line_MHz": 0.142}, "H4": {"Vzz_1e21_V_per_m2": 2.78, "asymmetry": 0.04, "isotope": "2H", "quadrupole_coupling_size_MHz": 0.192, "highest_NQR_line_MHz": 0.146}, "H5": {"Vzz_1e21_V_per_m2": 2.77, "asymmetry": 0.03, "isotope": "2H", "quadrupole_coupling_size_MHz": 0.192, "highest_NQR_line_MHz": 0.145}, "H6": {"Vzz_1e21_V_per_m2": 2.81, "asymmetry": 0.03, "isotope": "2H", "quadrupole_coupling_size_MHz": 0.194, "highest_NQR_line_MHz": 0.147}, "N": {"Vzz_1e21_V_per_m2": -10.2, "asymmetry": 0.27, "Vzz_axis": "at 51° to its shortest bond (to C)", "isotope": "14N", "quadrupole_coupling_size_MHz": 5.03, "highest_NQR_line_MHz": 4.11}, "S": {"Vzz_1e21_V_per_m2": -22.0, "asymmetry": 0.85, "isotope": "33S", "quadrupole_coupling_size_MHz": 36.9, "highest_NQR_line_MHz": 20.6}}}, "ground_state": {"method": "r²SCAN+rVV10", "program": "dft", "energy_above_hull_meV_per_atom": 219, "magnetic_order": "none"}, "notes_on_the_results": {"notes": ["By Löwdin's projections, N's p orbital along the axis of Vzz holds 1.56 electrons, and the two across it 1.10 each on average. These counts move charge from anions to cations, so they compare only between sites with like neighbours, and to about 0.03 electron. In our tests such counts followed large changes of a gradient, but not always those of about 10%.", "Where the asymmetry is near 1, Vzz's sign and axis say little.", "The remaining notes are on the crystal's structure and ground state.", "In our tests on crystals of molecules, so narrow a gap in r²SCAN+rVV10 was typically 25 to 40% narrower than HSE06's, which may itself be too narrow."]}, "run_times": {"this_property": ["r²SCAN+rVV10 single point with electric field gradients (64 atoms, 84 k-points): 29 s on 16 vCPUs (AMD EPYC).", "r²SCAN+rVV10 single point (64 atoms, 84 k-points): 42 s on 16 vCPUs (AMD EPYC).", "Together these used 19 vCPU-minutes."]}}